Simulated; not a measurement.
{"formula": "GaP", "space_group": "F-43m", "property": "the optical frequencies, with the atoms that move in each", "method": {"name": "lattice dynamics at Γ, starting from the crystal as relaxed in SCAN", "program": "VASP 6.6.1", "run_in": "SCAN", "as_run": ["VASP calculated the vibrations at Γ from displacements in SCAN, for the relaxed crystal."], "in_general": "The harmonic frequencies at the zone centre of the primitive cell are calculated in the ground state's own method and magnetic order, for a metal or an insulator. They leave out the longitudinal shift, anharmonicity and the rest of the zone, so they can't show that a crystal is stable. Against 15 or more crystals' measurements, r²SCAN's and HSE06's highest frequency was typically 2 or 3% off, more if soft. Our DFT code gives the force constants, or VASP the forces on displaced atoms, from which our own scripts take them. The scripts impose the crystal's symmetry and the acoustic sum rule, and find the modes."}, "notes": ["VASP calculated the vibrations at Γ from displacements in SCAN, for the relaxed crystal."], "structure": {"cell": {"a": 5.444}, "sites": [["Ga", "4a", 0, 0, 0], ["P", "4c", 0.25, 0.25, 0.25]], "relaxed_in": "SCAN", "starting_structure": "a measured one from the Crystallography Open Database"}, "values": {"lowest_optical_vibration_at_Γ_in_cm⁻¹": 360, "highest_vibration_at_Γ_without_the_longitudinal_shift_in_cm⁻¹": 360}, "notes_on_the_results": {"notes": ["Optical vibrations at Γ in cm⁻¹: 360 (×3). Its kinetic energy is 69% P and 31% Ga. In a polar crystal these are the transverse frequencies.", "Each element's frequency in cm⁻¹, if one of its atoms moved in every primitive cell, all in step, with the other atoms held, as a root mean square over sites and directions: Ga 200 and P 300. That leaves out the forces between an atom and its own copies, the nearest 3.8 Å away, so an atom that moved alone could be far faster. The root mean square of all the frequencies at Γ, with the three acoustic ones as zero, is 255 cm⁻¹."]}, "run_times": {"this_calculation": ["VASP, SCAN forces in one displaced cell for Γ phonons, 4 runs (2 atoms, 7×7×7 k-mesh): 89 s to 5.3 min each on 16 vCPUs (AMD EPYC), summing to 11 min."]}}